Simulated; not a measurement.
{"formula": "Rh6Sn3B2Bi2", "space_group": "P-62m", "property": "optical response and colour of a metal", "method": {"name": "r²SCAN", "program": "dft", "known_error": "In our tests on 21 metals, its reflectance near 633 nm missed the measured one by 4 percentage points in the median, but by 19 to 28 in copper, TiN and AuAl₂, and in an earlier test by 38 in VN."}, "notes": ["The spectrum is that of independent particles, without local fields or spin–orbit coupling. The free electrons' damping isn't calculated, but taken as 0.1 eV. The transitions between bands are smeared by 0.1 eV, and their lifetimes, which would smooth peaks and dips, are left out.", "A reflectance is a flat surface's at normal incidence, and the colour is that of its mirror reflection in daylight. They and ε are means over polarisations. The film is free-standing and has that mean ε, and the sunlight is AM1.5G. The sphere is far smaller than the wavelength, and a value for a range is a mean over photon energy.", "The lowest plasmon is taken as the first energy at which ε₁ rises through zero with an ε₂ under 2, or under 5 if that zero is sharp. The strongest peak of energy loss can lie far higher. Over 8 eV ε₁ often grazes zero, so the plasmon can be many eV wide, and another zero could have counted. Its energy hasn't been tested against measurement."], "structure": {"cell": {"a": 6.695, "c": 5.643}, "sites": [["Rh", "6i", 0.2469, 0, 0.2507], ["Sn", "3f", 0.5985, 0, 0], ["B", "1a", 0, 0, 0], ["B", "1b", 0, 0, 0.5], ["Bi", "2d", "1/3", "2/3", 0.5]], "relaxed_in": "r²SCAN", "starting_structure": "a calculated one, made by putting other elements into a structure from the Materials Project or the Crystallography Open Database and relaxing it with the learned potential PET-OMat"}, "values": {"unscreened_plasma_energy_of_free_electrons_eV": 2.89, "least_unscreened_plasma_energy_over_polarisations_eV": 2.41, "polarisation_of_plasmon_and_onset": "across c", "lowest_plasmon_eV": 15.59, "interband_onset_eV": null, "reflectance_percent": {"450 nm": 47, "550 nm": 46, "633 nm": 51, "650 nm": 53}, "permittivity_at_633_nm": {"ε1": -0.46, "ε2": 17}, "interband_ε2": {"0.5 eV": 113, "0.75 eV": 56, "1 eV": 38, "1.25 eV": 31, "1.5 eV": 24, "2 eV": 16, "3 eV": 15, "5 eV": 9.7}, "plasmonic_quality_−ε1/ε2_at_633_nm": 0.03, "colour_CIELAB": {"L*": 74, "a*": 2, "b*": 1, "C*": 2}, "sunlight_absorbed_by_an_opaque_piece_percent": 43, "daylight_through_a_10_nm_film_percent": 29, "width_of_hyperbolic_range_eV": 0.0, "absorption_of_a_small_sphere_in_water_um2_per_um3": {"400 to 700 nm": 14, "700 to 1350 nm": 5.6}, "mean_interband_ε2_from_800_to_2500_nm": 47}, "ground_state": {"method": "r²SCAN", "program": "dft", "energy_above_hull_meV_per_atom": 34, "magnetic_order": "none"}, "notes_on_the_results": {"notes": ["The free electrons' plasma energy is 2.89 eV (3.1 across c and 2.4 along c). The plasmon is given for light polarised across c, where the crystal conducts best. That polarisation's ε₁ first rises through zero at 0.29 eV, but with an ε₂ of 135 that is too damped to count as a plasmon. The lowest zero that is sharp, or has little loss, is the plasmon at 15.59 eV.", "For light polarised across c, the ε₂ of the transitions between bands is already over 1 at 0.3 eV, the lowest energy that is looked at, so no onset is given. A clear window, in which it stays under 1 just above the plasmon, is looked for only where the plasmon lies under 5 eV.", "At 633 nm, by axis, ε is −3.1 + 18i across c and 4.7 + 14i along c. Depending on the polarisation, it reflects 56% across c and 43% along c, a contrast of 12 points by the unrounded values.", "The absorption of a small sphere of it in water has no strong, clear peak between 0.5 and 5 eV, but rises to 54 μm² per μm³ by 5 eV. The sphere's plasmon needs ε₁ near −3.5 and a small ε₂.", "From 3.44 eV to 4.28 eV, ε₁ is negative for one polarisation and positive for another, and that is the widest of several such stretches. But to count as hyperbolic it has to be larger in size than ε₂ in both, and no such range is 0.05 eV wide. Within that stretch it comes nearest at 4.00 eV, where ε is −1.6 + 12i across c and 2.3 + 17i along c."]}, "run_times": {"this_property": ["r²SCAN single point with independent-particle optics (13 atoms, 392 k-points, 188 bands, k·p interpolation between the k-points): 2.1 min on 4 vCPUs (AMD EPYC)."]}}